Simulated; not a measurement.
{"formula": "CeCm3(PO4)4", "space_group": "Cm", "property": "electric field gradients and quadrupole couplings", "method": {"name": "r²SCAN+U (U = 1 eV on Ce)", "program": "dft", "known_error": "In our tests on 74 crystals, none a known magnet or with a U, 83 quadrupole couplings lay typically 10% from the measured ones, but small ones can be far off, and in four salts with nearly degenerate d orbitals Fe's Mössbauer splittings were mostly 1.6 to 3 times too large."}, "notes": ["The gradients are for atoms at rest. Vzz is the tensor's principal value of largest size. A coupling is the size of eQVzz/h, for the isotope's tabulated quadrupole moment Q (Stone, IAEA, INDC(NDS)-0833, 2021). A site's number counts its element's sites in the structure's order.", "Spin–orbit coupling is left out, which can move the gradients at and beside Ce and Cm. In our tests it moved some heavy elements' by next to nothing, and Bi's in Bi₂Se₃ by over half.", "The gradients are those of the magnetic state, whose order, uneven filling of the orbitals or slight distortion can give a site a gradient or an asymmetry that the structure's symmetry forbids. Where it makes a site's atoms differ, the largest is given. An NQR line leaves out the hyperfine field of that order, which would split it.", "The remaining notes are on the crystal's structure and ground state.", "Nearly all the compounds of Cm from which the hull is built are copies of like elements' compounds, so a missing competing phase is likelier than usual.", "In our tests on UO₂, CeO₂ and CeF₃, the gap in r²SCAN+U was about 1 to 3 eV too narrow (against the measured gaps in Chen and Kaltsoyannis, J. Phys. Chem. C 126, 11426, 2022; Lukens et al., Chemical Science, 2023; and Itoh et al., Journal of Luminescence, 2009).", "r²SCAN+U can choose the wrong magnetic order, or give one to a crystal that really has none."], "caution": "The crystal's structure or ground state is in some doubt; see the notes after the results.", "structure": {"cell": {"a": 9.445, "b": 7.1, "c": 9.444, "beta": 97.49}, "sites": [["Ce", "2a", -0.0004, 0, 0.0002], ["Cm", "2a", 0.1243, 0, 0.6246], ["Cm", "2a", 0.4995, 0, 0.5005], ["Cm", "2a", 0.6248, 0, 0.1261], ["P", "2a", 0.2513, 0, 0.2517], ["P", "2a", 0.3755, 0, 0.8739], ["P", "2a", 0.7478, 0, 0.749], ["P", "2a", 0.8736, 0, 0.3768], ["O", "2a", 0.2135, 0, 0.8825], ["O", "2a", 0.2416, 0, 0.4137], ["O", "2a", 0.3843, 0, 0.7119], ["O", "2a", 0.4134, 0, 0.2423], ["O", "2a", 0.7115, 0, 0.3857], ["O", "2a", 0.7378, 0, 0.9109], ["O", "2a", 0.8823, 0, 0.2147], ["O", "2a", 0.9095, 0, 0.7387], ["O", "4b", 0.1714, 0.3284, 0.6728], ["O", "4b", 0.1756, 0.172, 0.1759], ["O", "4b", 0.4506, 0.3288, 0.4527], ["O", "4b", 0.4518, 0.1704, 0.9513]], "relaxed_in": "r²SCAN+U (U = 1 eV on Ce)", "starting_structure": "a guess, made by putting other elements into another crystal's structure, with its cell estimated from like compounds, by learned potentials and a fit to DFT's volumes"}, "values": {"sites": {"Ce": {"Vzz_1e21_V_per_m2": null}, "Cm1": {"Vzz_1e21_V_per_m2": null}, "Cm2": {"Vzz_1e21_V_per_m2": null}, "Cm3": {"Vzz_1e21_V_per_m2": null}, "P1": {"Vzz_1e21_V_per_m2": -0.72, "asymmetry": 0.24}, "P2": {"Vzz_1e21_V_per_m2": -1.03, "asymmetry": 0.02}, "P3": {"Vzz_1e21_V_per_m2": -0.74, "asymmetry": 0.24}, "P4": {"Vzz_1e21_V_per_m2": -0.89, "asymmetry": 0.02}, "O1": {"Vzz_1e21_V_per_m2": 8.77, "asymmetry": 0.13, "Vzz_axis": "along a (towards a neighbouring P)", "isotope": "17O", "quadrupole_coupling_size_MHz": 5.43, "highest_NQR_line_MHz": 1.62}, "O2": {"Vzz_1e21_V_per_m2": 9.03, "asymmetry": 0.17, "Vzz_axis": "along c (towards a neighbouring P)", "isotope": "17O", "quadrupole_coupling_size_MHz": 5.59, "highest_NQR_line_MHz": 1.67}, "O3": {"Vzz_1e21_V_per_m2": 9.0, "asymmetry": 0.13, "Vzz_axis": "along c (towards a neighbouring P)", "isotope": "17O", "quadrupole_coupling_size_MHz": 5.57, "highest_NQR_line_MHz": 1.67}, "O4": {"Vzz_1e21_V_per_m2": 9.04, "asymmetry": 0.16, "Vzz_axis": "along a (towards a neighbouring P)", "isotope": "17O", "quadrupole_coupling_size_MHz": 5.6, "highest_NQR_line_MHz": 1.67}, "O5": {"Vzz_1e21_V_per_m2": 9.03, "asymmetry": 0.14, "Vzz_axis": "along a (towards a neighbouring P)", "isotope": "17O", "quadrupole_coupling_size_MHz": 5.59, "highest_NQR_line_MHz": 1.67}, "O6": {"Vzz_1e21_V_per_m2": 9.13, "asymmetry": 0.1, "Vzz_axis": "along c (towards a neighbouring P)", "isotope": "17O", "quadrupole_coupling_size_MHz": 5.65, "highest_NQR_line_MHz": 1.69}, "O7": {"Vzz_1e21_V_per_m2": 8.8, "asymmetry": 0.15, "Vzz_axis": "along c (towards a neighbouring P)", "isotope": "17O", "quadrupole_coupling_size_MHz": 5.45, "highest_NQR_line_MHz": 1.63}, "O8": {"Vzz_1e21_V_per_m2": 9.12, "asymmetry": 0.11, "Vzz_axis": "along a (towards a neighbouring P)", "isotope": "17O", "quadrupole_coupling_size_MHz": 5.65, "highest_NQR_line_MHz": 1.69}, "O9": {"Vzz_1e21_V_per_m2": 9.04, "asymmetry": 0.16, "Vzz_axis": "towards a neighbouring P", "isotope": "17O", "quadrupole_coupling_size_MHz": 5.6, "highest_NQR_line_MHz": 1.67}, "O10": {"Vzz_1e21_V_per_m2": 9.13, "asymmetry": 0.1, "Vzz_axis": "towards a neighbouring P", "isotope": "17O", "quadrupole_coupling_size_MHz": 5.65, "highest_NQR_line_MHz": 1.69}, "O11": {"Vzz_1e21_V_per_m2": 9.05, "asymmetry": 0.15, "Vzz_axis": "towards a neighbouring P", "isotope": "17O", "quadrupole_coupling_size_MHz": 5.6, "highest_NQR_line_MHz": 1.67}, "O12": {"Vzz_1e21_V_per_m2": 8.75, "asymmetry": 0.13, "Vzz_axis": "towards a neighbouring P", "isotope": "17O", "quadrupole_coupling_size_MHz": 5.42, "highest_NQR_line_MHz": 1.62}}}, "ground_state": {"method": "r²SCAN+U", "program": "dft", "energy_above_hull_meV_per_atom": 17, "magnetic_order": "ferrimagnetic", "kind_of_order_is_decided_in_this_method": false}, "notes_on_the_results": {"notes": ["In 10²¹ V/m², Vzz comes out as −6.99 (asymmetry 0.22) at Ce, −19.2 (asymmetry 0.15) at Cm1, −19.7 (asymmetry 0.21) at Cm2 and −20.6 (asymmetry 0.13) at Cm3. That isn't given as a value, since the f shell may be partly filled, and this calculation can't be relied on for which of its orbitals are filled.", "By Löwdin's projections, O10's p orbital along the axis of Vzz holds 1.54 electrons, and the two across it 1.76 each on average; O6's p orbital along the axis of Vzz holds 1.54 electrons, and the two across it 1.76 each on average; O8's p orbital along the axis of Vzz holds 1.54 electrons, and the two across it 1.76 each on average. These counts move charge from anions to cations, so they compare only between sites with like neighbours, and to about 0.03 electron. In our tests such counts followed large changes of a gradient, but not always those of about 10%.", "The remaining notes are on the crystal's structure and ground state.", "The magnetic order is undecided, since the lowest states are too close to rank with confidence.", "The electrons with a U may settle in several states, and this is the lowest that a search found in this cell."]}, "run_times": {"this_property": ["r²SCAN+U single point with electric field gradients (24 atoms, 128 k-points, spin-polarised): 1.9 min on 16 vCPUs (Intel Xeon).", "r²SCAN+U single point (24 atoms, 128 k-points, spin-polarised): 2.6 min on 16 vCPUs (Intel Xeon).", "Together these used 71 vCPU-minutes."]}}